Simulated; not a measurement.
{"formula": "Sc2TeS", "space_group": "R3m", "property": "relaxed structure and formation energy", "method": {"name": "r²SCAN", "program": "dft", "known_error": "On compounds other than oxides and halides in our tests, it missed measured formation enthalpies by 0.06 eV per atom and volumes by 1.6% on average. Its competing phases and elements may have used any of our builds. Put on one zero, their energies agreed within 0.13 meV per atom in nine of ten, but about one magnetic run in fifty ended in another state."}, "notes": ["A learned potential took the relaxation's first steps, and DFT finished it. No distortion of lower symmetry was looked for, except any that an order of spins or orbitals brings, so the crystal may be unstable against one.", "The values with spin–orbit coupling rest on a further run, with no atom moved. All the others leave it out.", "The hull is built from a list of measured and predicted phases of these elements, in the same method. Most of those were relaxed by a learned potential and then loosely by DFT, which in a few left the potential's cell as it was.", "In our tests the cohesive energies of 22 transition metals missed by 0.4 eV per atom on average, and a compound carries its elements' errors in proportion.", "A label such as Sc1 counts that element's sites, in the structure's order.", "The formation energy is relative to hcp Sc (ferromagnetic in r²SCAN, unlike the real metal; the moments lower that metal by about 40 meV per Sc atom), trigonal Te and orthorhombic S₈."], "caution": "Some of these results are doubtful; see the notes after them.", "values": {"formation_energy_eV_per_atom": -1.718, "energy_above_hull_meV_per_atom": 41, "cohesive_energy_eV_per_atom": 5.04, "band_gap_eV": 0.0, "states_at_fermi_level_per_eV_per_atom": 0.12, "unenhanced_sommerfeld_coefficient_mJ_per_K2_per_mol_of_atoms": 0.29, "density_g_per_cm3": 4.91, "volume_Å3_per_atom": 21.12, "magnetic_order": "none", "formation_energy_with_spin_orbit_eV_per_atom": -1.713, "band_gap_with_spin_orbit_eV": 0.0, "states_at_fermi_level_with_spin_orbit_per_eV_per_atom": 0.12, "dimensions_of_bonding": 3, "is_polar": true, "nearest_neighbours_Å": {"Sc–S": 2.56, "Sc–Te": 2.95}, "neighbours": {"Sc1": "3 S at 2.56 Å, 3 Te at 2.95 Å and 3 Sc at 3.52 Å [ScS₃Te₃ octahedron, angles 81 to 96°]", "Sc2": "3 S at 2.62 Å, 3 Te at 2.98 Å and 3 Sc at 3.52 Å [ScS₃Te₃ trigonal prism]", "Te": "6 Sc (3 at 2.95 and 3 at 2.98 Å)", "S": "6 Sc (3 at 2.56 and 3 at 2.62 Å)"}, "lowest_mixture_of_other_formulas": [{"formula": "ScS", "space_group": "P6_3/mmc", "share_of_atoms": 0.5, "formation_energy_eV_per_atom": -2.123, "structure_is_by_analogy": true}, {"formula": "ScTe", "space_group": "P6_3/mmc", "share_of_atoms": 0.5, "formation_energy_eV_per_atom": -1.342, "structure_is_from": "the Materials Project"}], "energy_above_that_mixture_meV_per_atom": 15}, "structure": {"cell": {"a": 3.809, "c": 20.165}, "sites": [["Sc", "3a", 0, 0, 0], ["Sc", "3a", 0, 0, 0.197], ["Te", "3a", 0, 0, 0.4306], ["S", "3a", 0, 0, 0.6013]], "relaxed_in": "r²SCAN", "before_relaxation": {"source": "a calculated one from the Alexandria database", "space_group": "R3m", "cell": {"a": 3.808, "c": 20.23}, "sites": [["Sc", "3a", 0, 0, 0], ["Sc", "3a", 0, 0, 0.1971], ["Te", "3a", 0, 0, 0.4309], ["S", "3a", 0, 0, 0.6008]]}}, "notes_on_the_results": {"notes": ["The states at the Fermi level are averaged over about 0.1 eV. Its bands overlap so little that this average may be what gives it most of them, so they and the Sommerfeld coefficient are only rough.", "Through its 3 Te and 3 S, each Sc shares a face with 1 Sc, edges with 9 Sc, and corners with 9 Sc (Sc–S/Te–Sc 136 to 178°).", "The crystal lies 41 meV per atom above another structure of this formula, one built by analogy with a form of Sc₂CTe, in space group P6_3/mmc. That structure has a formation energy of −1.759 eV per atom and 21.0 Å³ per atom, and is listed with 8 atoms in its primitive cell. On its own mesh of k-points, that structure's gap is zero in r²SCAN.", "The relaxed crystal is itself among the listed phases, one from Alexandria.", "No lower state came from starting with parallel spins.", "It has no gap, as the valence and conduction bands overlap, by at least 0.16 eV.", "With spin–orbit coupling it has no gap, as the valence and conduction bands overlap by at least 0.16 eV. Without it there is none, as they overlap by at least 0.16 eV. The two overlaps come from different k-points, so a change in them needn't all be the coupling's.", "Its bands, in r²SCAN, touch or overlap only slightly, and that functional can close a real gap."]}, "run_times": {"relaxation_and_ground_state": ["The learned potential PET-MAD, first guess at the structure, which DFT may not use (4 atoms): 9 s on 4 vCPUs (Intel Xeon).", "r²SCAN single point, 4 runs (4 atoms): from 5 s (108 k-points, spin-polarised) to 10 s (400 k-points, spin-polarised, light settings) on 4 vCPUs (AMD EPYC), summing to 30 s.", "r²SCAN relaxation (4 atoms, 500 k-points, 5 steps): 12 s on 4 vCPUs (AMD EPYC).", "r²SCAN relaxation (4 atoms, 2,916 k-points, 4 steps): 10 s on 16 vCPUs (AMD EPYC).", "r²SCAN single point with band energies, 3 runs (4 atoms, 500 k-points): from 6 s (bands at 17 k-points) to 15 s (bands at 300 k-points) on 4 vCPUs (AMD EPYC), summing to 30 s.", "r²SCAN single point with band energies (4 atoms, 500 k-points, bands at 970 k-points): 8 s on 16 vCPUs (AMD EPYC).", "r²SCAN single point with density of states (4 atoms, 1,728 k-points): 17 s on 4 vCPUs (AMD EPYC).", "r²SCAN+SOC single point with density of states (4 atoms, 1,728 k-points): 13 s on 16 vCPUs (AMD EPYC).", "r²SCAN+SOC single point with band energies (4 atoms, 1,728 k-points, bands at 12 k-points): 15 s on 16 vCPUs (AMD EPYC).", "Together these used 19 vCPU-minutes."]}}